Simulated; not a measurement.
{"formula": "VSi2", "space_group": "Fddd", "property": "relaxed structure and formation energy", "method": {"name": "r²SCAN", "program": "dft", "known_error": "On alloys and other crystals with few anions or none in our tests, it missed measured formation enthalpies by 0.05 eV per atom and volumes by 1.5% on average. Its competing phases and elements may have used one too. Put on one zero, their energies agreed within 0.13 meV per atom in nine of ten, but about one magnetic run in fifty ended in another state."}, "notes": ["A learned potential took the relaxation's first steps, and DFT finished it. No distortion of lower symmetry was looked for, except any that an order of spins or orbitals brings, so the crystal may be unstable against one.", "The hull is built from a list of measured and predicted phases of these elements, in the same method. Most of those were relaxed by a learned potential and then loosely by DFT, which in a few left the potential's cell as it was.", "In our tests the cohesive energies of 22 transition metals missed by 0.4 eV per atom on average, and a compound carries its elements' errors in proportion.", "The states at the Fermi level are averaged over about 0.1 eV.", "The formation energy is relative to bcc V and diamond Si."], "structure": {"origin_choice": 2, "cell": {"a": 4.507, "b": 7.959, "c": 8.366}, "sites": [["V", "8a", 0.125, 0.125, 0.125], ["Si", "16f", 0.125, 0.4647, 0.125]], "relaxed_in": "r²SCAN", "before_relaxation": {"source": "a calculated one from the Alexandria database", "space_group": "Fddd", "origin_choice": 2, "cell": {"a": 4.544, "b": 8.024, "c": 8.414}, "sites": [["V", "8a", 0.125, 0.125, 0.125], ["Si", "16f", 0.125, 0.4646, 0.125]]}}, "values": {"formation_energy_eV_per_atom": -0.439, "energy_above_hull_meV_per_atom": 25, "cohesive_energy_eV_per_atom": 5.11, "band_gap_eV": 0.0, "states_at_fermi_level_per_eV_per_atom": 0.43, "unenhanced_sommerfeld_coefficient_mJ_per_K2_per_mol_of_atoms": 1.0, "density_g_per_cm3": 4.74, "volume_Å3_per_atom": 12.5, "magnetic_order": "none", "dimensions_of_bonding": 3, "is_polar": false, "nearest_neighbours_Å": {"Si–Si": 2.44, "V–Si": 2.48}, "neighbours": {"V": "10 Si (4 at 2.48, 4 at 2.59 and 2 at 2.70 Å) and 4 V at 3.10 Å", "Si": "5 Si (2 at 2.44, 1 at 2.55 and 2 at 2.67 Å) and 5 V (2 at 2.48, 2 at 2.59 and 1 at 2.70 Å)"}, "lowest_mixture_of_other_formulas": [{"formula": "V6Si5", "space_group": "Ibam", "share_of_atoms": 0.611, "formation_energy_eV_per_atom": -0.573, "structure_is_from": "the Materials Project"}, {"formula": "Si", "share_of_atoms": 0.389}], "energy_above_that_mixture_meV_per_atom": -89}, "measured": ["Measured on VSi2 (P6222): Sommerfeld coefficient 2.02 mJ/(K²·mol of atoms) (low-temperature specific heat).", "Measured on VSi2 (P6222): band gap 0 eV (a metal, no gap).", "Measured on VSi2 (CrSi2 type, P6222): density 4.71 g/cm³ (X-ray).", "Measured on VSi2 (C40, P6222): density 4.62 g/cm³.", "Measured on VSi2 (CrSi2 type, P6222): density 4.71 g/cm³ (X-ray density).", "Measured on VSi2 (P6222): formation enthalpy -125.52 kJ/mol (298 K).", "Measured on VSi2 (hexagonal, P6222): formation enthalpy -125.6 kJ/mol.", "Measured on VSi2 (P6422): volume 12.82 Å³/atom (diffraction)."], "notes_on_the_results": {"notes": ["The crystal lies 25 meV per atom above another structure of this formula, a measured one (COD 1532198) in space group P6_222. That structure has a formation energy of −0.464 eV per atom and 12.5 Å³ per atom, and is listed with 9 atoms in its primitive cell. On its own mesh of k-points, that structure's gap is zero in r²SCAN.", "No lower state came from starting with parallel or opposed spins."]}, "run_times": {"relaxation_and_ground_state": ["The learned potential PET-OMat, first guess at the structure, which DFT may not use (6 atoms): 10 s on 4 vCPUs (Intel Xeon).", "r²SCAN single point, 7 runs (6 atoms): from 6 s (8×8×8 k-mesh, light settings) to 13 s (8×8×8 k-mesh, spin-polarised, light settings) on 4 vCPUs (AMD EPYC), summing to 68 s.", "r²SCAN single point, 4 runs (12 atoms, 256 k-points, spin-polarised, light settings): 9 to 10 s each on 16 vCPUs (AMD EPYC), summing to 37 s.", "r²SCAN relaxation (6 atoms, 8×8×8 k-mesh, 8 steps): 15 s on 4 vCPUs (AMD EPYC).", "r²SCAN relaxation (6 atoms, 1,215 k-points, 5 steps): 9 s on 16 vCPUs (AMD EPYC).", "r²SCAN single point with band energies (6 atoms, 9×9×9 k-mesh, bands at 458 k-points): 7 s on 16 vCPUs (AMD EPYC).", "Together these used 20 vCPU-minutes."]}}